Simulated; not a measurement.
{"formula": "La3RhSn3Ge2", "space_group": "P-62m", "property": "band gap", "method": {"name": "HSE06, without phonons or spin–orbit coupling", "program": "dft", "known_error": "In our tests HSE06 closed several narrow gaps, of up to 0.3 eV, and an optical one of 0.75 eV. A zero can also be false where the real crystal has a lower symmetry."}, "values": {"band_gap_eV": 0.0, "band_gap_with_spin_orbit_eV": null}, "structure": {"cell": {"a": 7.695, "c": 4.416}, "sites": [["La", "3f", 0.4037, 0, 0], ["Rh", "1a", 0, 0, 0], ["Sn", "3g", 0.7656, 0, 0.5], ["Ge", "2d", "1/3", "2/3", 0.5]], "relaxed_in": "r²SCAN", "starting_structure": "a calculated one from the Alexandria database"}, "ground_state": {"method": "r²SCAN", "program": "dft", "energy_above_hull_meV_per_atom": 77, "band_gap_eV": 0.0, "band_gap_with_spin_orbit_eV": 0.0, "magnetic_order": "none"}, "notes_on_the_results": {"notes": ["HSE06 with spin–orbit coupling wasn't run, since so plain a metal would have no gap with it either."]}, "run_times": {"this_property": ["HSE06 single point with band energies (9 atoms, 96 k-points, bands at 6 k-points): 66 s on 16 vCPUs (AMD EPYC)."]}}